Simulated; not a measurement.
{"formula": "Y10Ta4O25", "space_group": "Pm", "property": "Bader charges", "method": {"name": "r²SCAN, with Bader's analysis of the density", "program": "our DFT code", "known_error": "In our tests on over 100 crystals, our DFT code's and VASP's mean charges of an element differed by 0.01 e in the median, and by about 0.3 e at most, in perchlorates, where our DFT code's match a calculation with all the electrons."}, "notes": ["Sites are numbered by element in the order of the structure's list, and are given only where an element's atoms differ by 0.05 e or more.", "A Bader charge is not an oxidation state: in a salt it's usually smaller, and in an alloy it also counts how the atoms share the space.", "Our own script averages the atoms' charges, and gives any maximum of the density on a bond between two like atoms of a non-metal or metalloid to those atoms.", "The values leave out spin–orbit coupling.", "The remaining notes are on the crystal's structure and ground state.", "In a wide-gap oxide of Ti, V, Nb, Ta, Mo or W, the gap in r²SCAN is typically 0 to 15% below the measured edge of absorption, by our tests."], "caution": "The crystal's structure or ground state is in some doubt; see the notes after the results.", "structure": {"cell": {"a": 6.449, "b": 3.715, "c": 42.509, "beta": 92.95}, "sites": [["Y", "1a", 0, 0, 0], ["Y", "1a", 0.0293, 0, 0.2076], ["Y", "1a", 0.121, 0, 0.4256], ["Y", "1a", 0.1891, 0, 0.639], ["Y", "1a", 0.2788, 0, 0.8571], ["Y", "1a", 0.3323, 0, 0.0739], ["Y", "1a", 0.4021, 0, 0.2821], ["Y", "1a", 0.4703, 0, 0.4952], ["Y", "1a", 0.5586, 0, 0.7133], ["Y", "1a", 0.6244, 0, 0.9273], ["Y", "1a", 0.751, 0, 0.3513], ["Y", "1a", 0.8397, 0, 0.5694], ["Y", "1a", 0.9075, 0, 0.7829], ["Y", "1b", 0.1082, 0.5, 0.93], ["Y", "1b", 0.2348, 0.5, 0.3557], ["Y", "1b", 0.3909, 0.5, 0.787], ["Y", "1b", 0.5138, 0.5, 0.2124], ["Y", "1b", 0.6734, 0.5, 0.6433], ["Y", "1b", 0.829, 0.5, 0.0707], ["Y", "1b", 0.9546, 0.5, 0.4994], ["Ta", "1a", 0.6765, 0, 0.1428], ["Ta", "1b", 0.0351, 0.5, 0.7141], ["Ta", "1b", 0.1586, 0.5, 0.1393], ["Ta", "1b", 0.3163, 0.5, 0.5703], ["Ta", "1b", 0.4723, 0.5, 0.0025], ["Ta", "1b", 0.598, 0.5, 0.4265], ["Ta", "1b", 0.7543, 0.5, 0.858], ["Ta", "1b", 0.8813, 0.5, 0.2823], ["O", "1a", -0.0067, 0, 0.0528], ["O", "1a", -0.0261, 0, 0.1559], ["O", "1a", 0.0661, 0, 0.3739], ["O", "1a", 0.1329, 0, 0.4786], ["O", "1a", 0.2237, 0, 0.8053], ["O", "1a", 0.2437, 0, 0.5784], ["O", "1a", 0.2894, 0, 0.91], ["O", "1a", 0.3096, 0, 0.1343], ["O", "1a", 0.3373, 0, 0.2314], ["O", "1a", 0.3971, 0, 0.0099], ["O", "1a", 0.4128, 0, 0.3352], ["O", "1a", 0.5053, 0, 0.6615], ["O", "1a", 0.525, 0, 0.4345], ["O", "1a", 0.57, 0, 0.7663], ["O", "1a", 0.6521, 0, 0.0969], ["O", "1a", 0.6813, 0, 0.8658], ["O", "1a", 0.6705, 0, 0.1919], ["O", "1a", 0.7866, 0, 0.5176], ["O", "1a", 0.8118, 0, 0.2901], ["O", "1a", 0.8514, 0, 0.6224], ["O", "1a", 0.9434, 0, 0.9485], ["O", "1a", 0.9626, 0, 0.7222], ["O", "1b", 0.0086, 0.5, 0.5557], ["O", "1b", 0.0436, 0.5, 0.7623], ["O", "1b", 0.0531, 0.5, 0.8654], ["O", "1b", 0.0708, 0.5, 0.669], ["O", "1b", 0.1662, 0.5, 0.9865], ["O", "1b", 0.1972, 0.5, 0.0938], ["O", "1b", 0.1784, 0.5, 0.2894], ["O", "1b", 0.1988, 0.5, 0.1858], ["O", "1b", 0.29, 0.5, 0.4117], ["O", "1b", 0.3252, 0.5, 0.6186], ["O", "1b", 0.3337, 0.5, 0.7209], ["O", "1b", 0.3517, 0.5, 0.5251], ["O", "1b", 0.4464, 0.5, 0.8431], ["O", "1b", 0.486, 0.5, 0.0506], ["O", "1b", 0.5129, 0.5, 0.9572], ["O", "1b", 0.5538, 0.5, 0.1505], ["O", "1b", 0.5732, 0.5, 0.2685], ["O", "1b", 0.6059, 0.5, 0.4747], ["O", "1b", 0.6148, 0.5, 0.5769], ["O", "1b", 0.6348, 0.5, 0.3814], ["O", "1b", 0.7274, 0.5, 0.6995], ["O", "1b", 0.759, 0.5, 0.9061], ["O", "1b", 0.7726, 0.5, 0.0088], ["O", "1b", 0.7925, 0.5, 0.813], ["O", "1b", 0.8742, 0.5, 0.124], ["O", "1b", 0.8854, 0.5, 0.3305], ["O", "1b", 0.8965, 0.5, 0.4333], ["O", "1b", 0.9136, 0.5, 0.2364]], "relaxed_in": "r²SCAN", "starting_structure": "a calculated one from the Materials Project"}, "values": {"mean_charges_e": {"Y": 2.26, "Ta": 3.02, "O": -1.39}, "charges_of_unlike_sites_e": {"O1": -1.47, "O2": -1.29, "O3": -1.45, "O4": -1.49, "O5": -1.45, "O6": -1.32, "O7": -1.49, "O8": -1.3, "O9": -1.44, "O10": -1.32, "O11": -1.49, "O12": -1.45, "O13": -1.32, "O14": -1.49, "O15": -1.35, "O16": -1.32, "O17": -1.41, "O18": -1.45, "O19": -1.32, "O20": -1.49, "O21": -1.45, "O22": -1.32, "O23": -1.4, "O24": -1.4, "O25": -1.37, "O26": -1.38, "O27": -1.4, "O28": -1.36, "O29": -1.37, "O30": -1.37, "O31": -1.4, "O32": -1.4, "O33": -1.37, "O34": -1.38, "O35": -1.4, "O36": -1.41, "O37": -1.38, "O38": -1.27, "O39": -1.4, "O40": -1.4, "O41": -1.37, "O42": -1.38, "O43": -1.4, "O44": -1.4, "O45": -1.38, "O46": -1.38, "O47": -1.26, "O48": -1.4, "O49": -1.37, "O50": -1.39}, "mean_basin_volumes_Å3": {"Y": 12.5, "Ta": 9.1, "O": 13.9}}, "ground_state": {"method": "r²SCAN", "program": "our DFT code", "energy_above_hull_meV_per_atom": 47, "magnetic_order": "none"}, "notes_on_the_results": {"notes": ["The remaining notes are on the crystal's structure and ground state.", "The crystal's relaxation moved far from the starting structure."]}, "run_times": {"this_property": ["Our DFT code, r²SCAN single point with Bader charges (78 atoms, 50 k-points): 1.7 min on 16 vCPUs (AMD EPYC)."]}}